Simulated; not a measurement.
{"formula": "Zn3(PO4)2", "space_group": "P-1", "property": "electric field gradients and quadrupole couplings", "method": {"name": "r²SCAN", "program": "dft", "known_error": "In our tests on 74 crystals, 83 quadrupole couplings of various elements lay typically 10% from the measured ones, and within 25% four times in five, though small ones can be far off."}, "notes": ["The gradients are for atoms at rest. Vzz is the tensor's principal value of largest size. A coupling is the size of eQVzz/h, for the isotope's tabulated quadrupole moment Q (Stone, IAEA, INDC(NDS)-0833, 2021). A site's number counts its element's sites in the structure's order.", "The remaining notes are on the crystal's structure and ground state.", "The gap in r²SCAN is typically 20 to 30% too narrow, by our tests."], "caution": "Some of these results are doubtful; see the notes after them.", "values": {"sites": {"Zn1": {"Vzz_1e21_V_per_m2": 16.6, "asymmetry": 0.43, "Vzz_axis": "at 88° to its shortest bond (to O)", "isotope": "67Zn", "quadrupole_coupling_size_MHz": 49.1, "highest_NQR_line_MHz": 14.2}, "Zn2": {"Vzz_1e21_V_per_m2": -1.99, "asymmetry": 0.68, "Vzz_axis": "at 34° to its shortest bond (to O)", "isotope": "67Zn", "quadrupole_coupling_size_MHz": 5.87, "highest_NQR_line_MHz": 1.64}, "P": {"Vzz_1e21_V_per_m2": -1.73, "asymmetry": 0.13}, "O1": {"Vzz_1e21_V_per_m2": 8.6, "asymmetry": 0.5, "isotope": "17O", "quadrupole_coupling_size_MHz": 5.32, "highest_NQR_line_MHz": 1.53}, "O2": {"Vzz_1e21_V_per_m2": 9.65, "asymmetry": 0.98, "isotope": "17O", "quadrupole_coupling_size_MHz": 5.97, "highest_NQR_line_MHz": 1.59}, "O3": {"Vzz_1e21_V_per_m2": 8.71, "asymmetry": 0.91, "isotope": "17O", "quadrupole_coupling_size_MHz": 5.39, "highest_NQR_line_MHz": 1.45}, "O4": {"Vzz_1e21_V_per_m2": 9.05, "asymmetry": 0.68, "isotope": "17O", "quadrupole_coupling_size_MHz": 5.6, "highest_NQR_line_MHz": 1.56}}}, "structure": {"cell": {"a": 4.937, "b": 5.146, "c": 6.499, "alpha": 72.64, "beta": 86.34, "gamma": 67.51}, "sites": [["Zn", "1a", 0, 0, 0], ["Zn", "2i", 0.2859, 0.2448, 0.3113], ["P", "2i", 0.3524, 0.3654, 0.7749], ["O", "2i", 0.136, 0.6776, 0.669], ["O", "2i", 0.2364, 0.2274, 0.9902], ["O", "2i", 0.3462, 0.6261, 0.1797], ["O", "2i", 0.3944, 0.1626, 0.6311]], "relaxed_in": "r²SCAN", "starting_structure": "a calculated one from the Open Quantum Materials Database"}, "ground_state": {"method": "r²SCAN", "program": "dft", "energy_above_hull_meV_per_atom": 14, "magnetic_order": "none"}, "notes_on_the_results": {"notes": ["Where the asymmetry is near 1, Vzz's sign and axis say little.", "The remaining notes are on the crystal's structure and ground state.", "The crystal lies 14 meV per atom above another structure of this formula, a measured one (COD 1534346) in space group C2/c."]}, "run_times": {"this_property": ["r²SCAN single point with electric field gradients (13 atoms, 280 k-points): 8 s on 16 vCPUs (AMD EPYC)."]}}